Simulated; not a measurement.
{"step": "TaCl3* → TaCl2* + Cl*", "face": "TaSi₂(10-12)", "about": "Part of a network of reactions for the thermal atomic layer deposition of TaSi2 on itself. The slab was cut from the crystal at rev-vdW-DF2's lattice (a = 4.800, c = 6.586 Å), and is 7.6 Å thick, with its lowest 52% of atoms held and Si outermost. In rev-vdW-DF2 it had the lowest surface energy of 24 endings of 6 low-index faces that aren't polar, each in its smallest cell, at chemical potentials midway between those of the film's equilibria with its two neighbouring solids. In rev-vdW-DF2's tests of this slab with Cl, CO and an adatom, a finer k-mesh than the energies' moved an energy of adsorption by up to 0.009 eV (0.6%), a wider cell (where the site was the same) by 0.01 eV (0.7%), and more held layers by 0.06 eV (3.8%), where the percentages are of those energies' mean size.", "method": "Plane-wave PAW DFT in our DFT code. rev-vdW-DF2 made the structures and vibrations, from starts that learned potentials proposed, and r²SCAN+rVV10, optB88-vdW and RPBE are single points on those structures. optB88-vdW is close kin to rev-vdW-DF2, so their agreement shows little, and RPBE has no dispersion, so it binds large fragments too weakly. A star marks what is adsorbed. Each fragment is alone in its cell on a clean face, where a film that grows is crowded and rough. Energies are electronic, with no zero-point energy unless they say so. The slab is Ta27Si60, with its lowest 45 atoms held, in a cell of 1.53 nm² by 25 Å, with a dipole correction. Its k-mesh is 2×2 shifted for structures and 3×3 shifted for energies, which are extrapolated from a Gaussian smearing of 0.2 eV. Each energy had a search for lower electronic states. rev-vdW-DF2's also tested for a magnet, and the other methods have spin only where it found one. Wavenumbers are with the slab held still, so by the reduced mass the stretch of a bond to one of its atoms is too low, by up to about half where that atom is much the lighter. Reactants and products are each at their lowest found, and apart, from runs that aren't among those timed here. Free molecules and solids were relaxed in rev-vdW-DF2 too, in cells and meshes of their own, and each method has one cutoff for them and the slab. Atoms count as bonded within 1.22 times the sum of their covalent radii plus 0.1 Å, and hollows of different stacking aren't told apart.", "search": "The learned potential PET-MAD began 18 scans and 40 guesses with the bonds half made, and refined the lowest, which it also tried at 24 other places. Another learned potential climbed from 32 copies of the lowest tops. DFT tried 4 of the lowest paths, and a lower one may exist. Moves between sites and conformers are taken to be faster than the step. One calculator jumped between all these structures, which is the likely cause of any warning on its trajectory's energy.", "known_errors": ["Against 15 barriers of small molecules on Ru, Rh, Ir and NiAl, derived from measurements (three are those of functionals that match molecular beams, one of them RPBE), the mean absolute error was 0.41 eV (46% of the mean size) in rev-vdW-DF2, 0.50 (55%) in r²SCAN+rVV10, 0.35 (39%) in optB88-vdW and 0.16 (18%) in RPBE. On average rev-vdW-DF2 put the 7 from the gas 0.56 eV (77%) too low, the 5 splittings on the surface 0.29 eV (31%) too low and the 3 recombinations 0.28 eV (22%) too high. In rev-vdW-DF2, 29 differences between them of over 0.2 eV (0.87 on average) were 58% off, and 86% had the right sign. So rev-vdW-DF2 missed our pass mark (0.2 eV and 25%, with differences under 50% off and 85% right in sign). RPBE met it. Trends between faces are barely tested. No measured case had a halogen, a precursor or a large ligand, or was on Mo or a silicide.", "In all 26 whole reactions that were checked against tabulated enthalpies (of metal halides, carbonyls and RuO₄), all four methods put the way from the gaseous precursor to the film too far uphill, by a mean 1.6 to 1.9 eV a molecule (47% to 57% of the mean size). Their spread doesn't show this error, and how it's shared among the steps is unknown.", "A random 162 steps were searched again on PET-MAD alone, about three times as hard and from another seed. In rev-vdW-DF2 its top was over 0.1 eV lower (about 14% of a typical barrier) in 24, and that much higher in 11. Only 10 of the lower ones were converged saddles that lead to the products, and those were at most 0.5 eV lower.", "As a test of the program alone, VASP made r²SCAN+rVV10 single points on the same structures for 1099 steps of smaller fragments without spin. Its barriers differed from our DFT code's by a mean 0.004 eV (0.6% of their mean size), and by at most 0.03."], "outcome": "The top is a saddle that was converged on DFT's forces, with a negative curvature along its mode. DFT relaxations from its two sides gave the structures before and after it. Those could stop at 0.05 eV/Å, so either may be a shelf and no true minimum. The saddle's mode hardly changes the reacting Ta–Cl distance, so it's mainly another motion, such as a turn, a slide or an approach to the slab.", "top_above_the_reactants_eV": {"rev-vdW-DF2": 0.43, "r²SCAN+rVV10": 0.59, "optB88-vdW": 0.43, "RPBE": 0.34, "range": "0.25 eV, 56% of their mean size (0.16 eV without RPBE)"}, "top_above_the_free_molecule_eV": {"rev-vdW-DF2": -3.88, "r²SCAN+rVV10": -3.88, "optB88-vdW": -3.75, "RPBE": -2.63, "range": "1.25 eV, 35% of their mean size (0.13 eV without RPBE)", "signs": "agree"}, "reaction_energy_eV": {"rev-vdW-DF2": -0.04, "r²SCAN+rVV10": 0.01, "optB88-vdW": 0.02, "RPBE": -0.12, "range": "0.14 eV, of values near zero (0.06 eV without RPBE)", "signs": "too near zero to tell"}, "rates": {"about": "By transition-state theory, at kT/h over the highest in free energy of the top and the two sides, with no tunnelling, diffusion or count of equivalent paths. Where two fragments meet, a constant is per site, and is to be multiplied by both coverages. The adsorbate's atoms vibrate harmonically on a rigid slab, with imaginary modes and those under 50 cm⁻¹ raised to that, which understates the entropy of what is loosely bound.", "°C": [200, 300, 400], "forward": {"rev-vdW-DF2_zero_point_change_to_the_top_eV": -0.01, "rev-vdW-DF2_prefactor_over_the_top_at_300_°C_per_s": "5.2e+12", "log10_rate_constant_per_s": {"rev-vdW-DF2": [8.3, 9.1, 9.6], "r²SCAN+rVV10": [6.5, 7.6, 8.4], "optB88-vdW": [8.2, 9.0, 9.6], "RPBE": [9.2, 9.8, 10.3], "range": [2.7, 2.2, 1.9], "range_without_RPBE": [1.8, 1.5, 1.2]}}, "backward": {"rev-vdW-DF2_zero_point_change_to_the_top_eV": -0.01, "rev-vdW-DF2_prefactor_over_the_top_at_300_°C_per_s": "2.5e+12", "log10_rate_constant_per_s": {"rev-vdW-DF2": [7.5, 8.4, 9.0], "r²SCAN+rVV10": [6.2, 7.3, 8.1], "optB88-vdW": [8.0, 8.8, 9.3], "RPBE": [7.6, 8.4, 9.0], "range": [1.8, 1.5, 1.2], "range_without_RPBE": [1.8, 1.5, 1.2]}}, "from_the_gas": {"about": "Of an ideal gas that is trapped at every collision, and then either leaves or takes this step, on 15 sites a nm².", "collisions_per_site_and_s_at_10_Pa": [4800.0, 4300.0, 4000.0], "log10_chance_per_collision": {"rev-vdW-DF2": [0.0, 0.0, 0.0], "r²SCAN+rVV10": [0.0, 0.0, 0.0], "optB88-vdW": [0.0, 0.0, 0.0], "RPBE": [0.0, 0.0, 0.0], "range": [0.0, 0.0, 0.0], "range_without_RPBE": [0.0, 0.0, 0.0]}}}, "in_rev-vdW-DF2": {"apart": {"TaCl3*": "Ta to 4 Si and 2 Ta; Cl to 1 Ta (×2)", "TaCl2*": "Ta to 5 Si and 2 Ta; Cl to 1 Ta", "Cl*": "Cl to 1 Si and 1 Ta"}, "along_the_path": {"before": {"eV_against_the_top_on_the_structures_mesh": -0.28, "parting_Ta1–Cl2_Å": 2.35, "bonded": "Ta to 4 Si and 2 Ta; Cl to 1 Ta (×2)"}, "top": {"eV_against_the_top_on_the_structures_mesh": 0.0, "parting_Ta1–Cl2_Å": 2.43, "bonded": "Ta to 4 Si and 2 Ta; Cl to 1 Ta"}, "after": {"eV_against_the_top_on_the_structures_mesh": -0.28, "parting_Ta1–Cl2_Å": 3.46, "bonded": "Ta to 5 Si and 2 Ta; Cl to 1 Si; Cl to 1 Ta"}}, "at_the_top": {"bonds_to_the_slab_Å": {"Ta1–Si(s)": [2.59, 2.62, 2.74, 2.78], "Ta1–Ta(s)": [3.0, 3.46], "Cl4–Ta(s)": [2.57]}, "own_bonds_Å": {"Ta1–Cl2": 2.43, "Ta1–Cl3": 2.37, "Ta1–Cl4": 2.53}, "bader_charge_e": -0.17, "bader_charges_e": {"Ta1": 1.55, "Cl2": -0.56, "Cl3": -0.57, "Cl4": -0.58}, "work_function_eV": {"clean": 4.94, "with_it": 5.42}, "d_band_centre_of_the_bonded_atoms_when_clean_eV": 0.62, "largest_move_of_a_slab_atom_Å": 0.32, "wavenumbers_cm-1": "37i 57 66 73 100 118 131 150 187 254 290 317", "structure_Å": "Ta1 0.00 0.00 1.04; Cl2 1.80 -0.45 2.61; Cl3 -1.51 -0.82 2.67; Cl4 0.30 2.37 1.88; Si(s) -0.31 -0.14 -1.55; Ta(s) -2.74 -1.15 -0.74; Ta(s) 0.49 2.40 -0.69; Si(s) 1.52 -1.66 -0.60; Si(s) 2.39 0.70 -0.09; Si(s) -2.02 1.26 0.01"}}, "notes": ["No barrier was sought between the gas and its adsorbed state."], "doubts": ["Some of these results are doubtful; see the notes after them."], "notes_on_the_results": {"doubts": ["TaCl3* moves distant atoms of the slab by up to 0.94 Å, so its energy may include a change of the face itself.", "Each method takes the free molecule at its own lowest spin, with 0 unpaired electrons in rev-vdW-DF2, but 2 in RPBE. On the surface they all began from rev-vdW-DF2's spin, so one that favours another may bind it too weakly, by up to several tenths of an eV."]}, "run_times": ["a search for a fragment's poses with the learned potential PET-MAD (91 atoms): 608 s on 16 vCPUs (AMD EPYC).", "a search for a step's saddles with the learned potential PET-MAD (91 atoms): 571 s on 16 vCPUs (AMD EPYC).", "rev-vdW-DF2 search for a saddle and its ends in our DFT code, with the learned potential PET-MAD choosing the steps, 2 runs (91 atoms): 581 to 1,745 s each on 16 vCPUs (AMD EPYC).", "rev-vdW-DF2 relaxation of a slab in our DFT code (87 atoms): 36 s on 16 vCPUs (AMD EPYC).", "rev-vdW-DF2 single point on a slab in our DFT code, with a search for lower electronic states, 3 runs (87 to 91 atoms): 24 to 426 s each on 16 vCPUs (AMD EPYC).", "r²SCAN+rVV10 single point on a slab in our DFT code, with a search for lower electronic states, 2 runs (87 to 91 atoms): 135 to 256 s each on 16 vCPUs (AMD EPYC).", "optB88-vdW single point on a slab in our DFT code, with a search for lower electronic states, 2 runs (87 to 91 atoms): 43 to 98 s each on 16 vCPUs (AMD EPYC).", "RPBE single point on a slab in our DFT code, with a search for lower electronic states, 2 runs (87 to 91 atoms): 47 to 48 s each on 16 vCPUs (AMD EPYC).", "searches for saddles and their ends with a learned potential, and not DFT (91 atoms): 19 s on one shared H100.", "rev-vdW-DF2 force constants of an adsorbate by finite differences in our DFT code (91 atoms): 574 s on 16 vCPUs (AMD EPYC)."]}